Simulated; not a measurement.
{"formula": "Mn2Al", "space_group": "Cmcm", "property": "optical response and colour of a metal", "method": {"name": "r²SCAN", "program": "dft", "known_error": "In our tests on 21 metals, its reflectance near 633 nm missed the measured one by 4 percentage points in the median, but by 19 to 28 in copper, TiN and AuAl₂, and in an earlier test by 38 in VN."}, "notes": ["The spectrum is that of independent particles, without local fields or spin–orbit coupling. The free electrons' damping isn't calculated, but taken as 0.1 eV. The transitions between bands are smeared by 0.1 eV, and their lifetimes, which would smooth peaks and dips, are left out.", "A reflectance is a flat surface's at normal incidence, and the colour is that of its mirror reflection in daylight. They and ε are means over polarisations. The film is free-standing and has that mean ε, and the sunlight is AM1.5G. The sphere is far smaller than the wavelength, and a value for a range is a mean over photon energy.", "These are the figures of the magnetic order that is given, and can change much with that order. The plasma energy and colour can be far off if the moments are false.", "The lowest plasmon is taken as the first energy at which ε₁ rises through zero with an ε₂ under 2, or under 5 if that zero is sharp. The strongest peak of energy loss can lie far higher. Over 8 eV ε₁ often grazes zero, so the plasmon can be many eV wide, and another zero could have counted. Its energy hasn't been tested against measurement.", "The remaining notes are on the crystal's structure and ground state.", "r²SCAN can give a metal moments that are too large, or that the real one lacks, and can choose the wrong order.", "r²SCAN's large moments on Mn made several metals' volumes over 5% too large in our tests."], "caution": "The crystal's structure or ground state is in some doubt; see the notes after the results.", "values": {"unscreened_plasma_energy_of_free_electrons_eV": 4.43, "least_unscreened_plasma_energy_over_polarisations_eV": 3.6, "polarisation_of_plasmon_and_onset": "along a", "lowest_plasmon_eV": 16.74, "interband_onset_eV": null, "reflectance_percent": {"450 nm": 50, "550 nm": 53, "633 nm": 52, "650 nm": 52}, "permittivity_at_633_nm": {"ε1": 1.2, "ε2": 19}, "interband_ε2": {"0.5 eV": 36, "0.75 eV": 30, "1 eV": 32, "1.25 eV": 23, "1.5 eV": 20, "2 eV": 19, "3 eV": 12, "5 eV": 8.9}, "colour_CIELAB": {"L*": 77, "a*": -1, "b*": 2, "C*": 3}, "sunlight_absorbed_by_an_opaque_piece_percent": 44, "daylight_through_a_10_nm_film_percent": 24, "width_of_hyperbolic_range_eV": 0.0, "absorption_of_a_small_sphere_in_water_um2_per_um3": {"400 to 700 nm": 16, "700 to 1350 nm": 6.2}, "mean_interband_ε2_from_800_to_2500_nm": 28}, "structure": {"cell": {"a": 3.835, "b": 11.358, "c": 3.905}, "sites": [["Mn", "4c", 0, 0.0844, 0.25], ["Mn", "4c", 0, 0.7507, 0.25], ["Al", "4c", 0, 0.4176, 0.25]], "relaxed_in": "r²SCAN", "starting_structure": "a calculated one from the Alexandria database"}, "ground_state": {"method": "r²SCAN", "program": "dft", "energy_above_hull_meV_per_atom": 29, "magnetic_order": "ferrimagnetic"}, "notes_on_the_results": {"notes": ["The free electrons' plasma energy is 4.43 eV (4.8 along a, 3.6 along b and 4.8 along c). The plasmon is given for light polarised along a, where the crystal conducts best. That polarisation's ε₁ first rises through zero at 1.55 eV, but with an ε₂ of 18 that is too damped to count as a plasmon. The lowest zero that is sharp, or has little loss, is the plasmon at 16.74 eV.", "For light polarised along a, the ε₂ of the transitions between bands is already over 1 at 0.3 eV, the lowest energy that is looked at, so no onset is given. A clear window, in which it stays under 1 just above the plasmon, is looked for only where the plasmon lies under 5 eV.", "At 633 nm, depending on the polarisation, it reflects 52% along a, 56% along b and 48% along c, a contrast of 7 points by the unrounded values.", "The absorption of a small sphere of it in water has no strong, clear peak between 0.5 and 5 eV, but rises to 55 μm² per μm³ by 5 eV. The sphere's plasmon needs ε₁ near −3.5 and a small ε₂.", "From 2.06 eV to 3.84 eV, ε₁ is negative for one polarisation and positive for another, and that is the widest of several such stretches. But to count as hyperbolic it has to be larger in size than ε₂ in both, and no such range is 0.05 eV wide. Within that stretch it comes nearest at 2.24 eV, where ε is −0.14 + 18i along a, −3.8 + 21i along b and 3.0 + 16i along c.", "The remaining notes are on the crystal's structure and ground state.", "The crystal's relaxation moved far from the starting structure."]}, "run_times": {"this_property": ["r²SCAN single point with independent-particle optics (6 atoms, 972 k-points, 83 bands, k·p interpolation between the k-points, spin-polarised): 2.3 min on 4 vCPUs (AMD EPYC)."]}}